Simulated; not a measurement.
{"formula": "Rb2TeSe2", "space_group": "Cmc2_1", "property": "surface energy and band edges", "of": {"face": "(0 0 1)", "terminations": ["Rb, with 2 Se at 1.29 Å beneath it as cut", "Te, with Rb at 0.46 Å beneath it as cut"]}, "method": {"name": "r²SCAN+rVV10 on a slab", "program": "dft"}, "notes": ["The cut breaks 9.2 Rb–Se (3.49 to 3.54 Å) and 4.6 Rb–Te (3.76 to 4.05 Å) bonds per nm², for the two new faces together.", "The slab's two sides differ, so its energy and stress are their means, and any pair of numbers is in the order of the terminations.", "The slab is bare and stoichiometric. A learned potential (PET-OMat) chose its cut.", "The values leave out spin–orbit coupling.", "The remaining notes are on the crystal's structure and ground state.", "Without spin–orbit coupling, a narrow gap in r²SCAN+rVV10 of a compound of Sb, Te, Hg or Tl can be too wide as well as too narrow."], "caution": "Some of these results are doubtful; see the notes after them.", "values": {"mean_surface_energy_J_per_m2": null, "ionisation_energy_eV": null, "electron_affinity_eV": null}, "structure": {"cell": {"a": 7.917, "b": 10.927, "c": 7.972}, "sites": [["Rb", "4a", 0, 0.0767, 0], ["Rb", "4a", 0, 0.3996, 0.2], ["Te", "4a", 0, 0.279, 0.6419], ["Se", "8b", 0.2544, 0.1609, 0.3386]], "relaxed_in": "r²SCAN+rVV10", "starting_structure": "a calculated one from the Materials Cloud three-dimensional crystals database, as copied in the data set Massive Atomic Diversity", "slab": {"atoms": 30, "thickness_A": 23.9, "surface_cell": {"a": 6.75, "b": 6.75, "gamma": 108.1}}}, "ground_state": {"method": "r²SCAN+rVV10", "program": "dft", "energy_above_hull_meV_per_atom": 0, "magnetic_order": "none"}, "notes_on_the_results": {"notes": ["As cut, the slab has an electric field inside, from a polar cut or from charge that passes between its sides, and it wasn't relaxed. Another termination of this face needn't have one. Such a field tilts a slab's levels, and makes its energy depend on its thickness. So its figures are unreliable, and none is given as a value."], "on_the_method": {"known_error": "None applies, since it gives no value."}}, "run_times": {"this_property": ["The learned potential PET-OMat, first guess at the structure, which DFT may not use (10 atoms): 12 s on 4 vCPUs (AMD EPYC).", "The learned potential PET-OMat, screening and relaxations of candidate slabs, 4 runs (at most 128 atoms): from 41 s (1 face) to 5.6 min (13 faces) on 16 vCPUs (AMD EPYC), summing to 8.4 min.", "r²SCAN+rVV10 relaxation in a fixed cell, 2 runs (9 k-points, cell with vacuum, 5 steps): 66 s (20 atoms) and 84 s (30 atoms) on 16 vCPUs (Intel Xeon).", "r²SCAN+rVV10 single point, 6 runs: from 29 s (10 atoms, 36 k-points) to 85 s (20 atoms, 20 k-points) on 4 vCPUs, summing to 5.0 min.", "r²SCAN+rVV10 single point, 6 runs: from 20 s (30 atoms, 9 k-points, cell with vacuum) to 9.7 min (100 atoms, 30 k-points, cell with vacuum) on 16 vCPUs (Intel Xeon), summing to 22 min.", "r²SCAN+rVV10 single point with band energies, 3 runs (bands at 16 k-points, cell with vacuum): from 41 s (30 atoms, 9 k-points) to 85 s (40 atoms, 16 k-points) on 16 vCPUs (AMD EPYC), summing to 3.3 min.", "r²SCAN+rVV10 single point with band energies (10 atoms, 48 k-points, bands at 1 k-point): 15 s on 4 vCPUs (AMD EPYC).", "HSE06 single point with band energies (10 atoms, 48 k-points, bands at 4 k-points): 67 s on 16 vCPUs (Intel Xeon).", "r²SCAN+rVV10 single point (20 atoms, 4 k-points, cell with vacuum): 29 s on 4 vCPUs (AMD EPYC).", "r²SCAN+rVV10 single point, 6 runs (cell with vacuum): from 21 s (30 atoms, 9 k-points) to 41 s (40 atoms, 16 k-points) on 16 vCPUs (AMD EPYC), summing to 3.1 min.", "HSE06 single point, 3 runs (cell with vacuum): from 30 s (20 atoms, 4 k-points) to 2.8 min (30 atoms, 9 k-points) on 16 vCPUs (AMD EPYC), summing to 5.3 min.", "r²SCAN+rVV10 relaxation in a fixed cell, 4 runs (9 k-points, cell with vacuum): from 29 s (30 atoms, 6 steps) to 36 s (40 atoms, 5 steps) on 16 vCPUs (AMD EPYC), summing to 2.2 min.", "r²SCAN+rVV10 single point with band energies (10 atoms, 3×3×3 k-mesh, bands at 1 k-point): 31 s on 4 vCPUs (Intel Xeon).", "Together these used 13 vCPU-hours.", "These runs were for 6 cuts of its faces together."]}}